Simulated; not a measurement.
{"material": "amorphous Ge₀.₉Zr₀.₁O₂ on 4H-SiC", "family": "amorphous insulators on GaN and silicon carbide", "design": {"channel": "4H-SiC", "host": "Ge", "guest": "Zr", "share": 0.1, "nitrogen": 0}, "what": "one periodic stack of amorphous Ge₀.₉Zr₀.₁O₂ and 4H-SiC(0001), with two interfaces", "formula": "Zr3C120Ge32H24O82Si120", "method": "Quenched from the melt with the learned potential PET-MAD, and partly relaxed in r²SCAN with the channel's inner planes held. The barriers use this stack's line-up, HSE06 edges for the channel, and dielectric-dependent PBE0 edges for the vibrating glass. The channel is two mirrored halves, whose backs are capped with hydrogen and face each other across a gap.", "check_against_measurements": {"summary": "Barriers for holes were compared with 18 photoemission values from three groups, mostly of simple oxides on GaN. A change of insulator within one group's values was 0.63 eV off, against 1.03 eV for predicting no change, but among the metal oxides alone it was hardly better than predicting no change. Barriers for electrons failed the same check (1.6 eV off, no better than no change), and oxynitrides, the interface's own dipole and the other properties are unchecked.", "properties": {"barrier for holes": {"bar": "missed, with an error in a change of 0.63 eV, where 0.5 was allowed and predicting no change gives 1.03", "least_change_taken_as_resolved": "0.65 eV"}}, "failed": {"barrier for electrons": "an error in a change of 1.63 eV, against a bar of 0.50 and 1.60 for predicting no change"}}, "known_limit": "Against 12 measured cases on GaN and SiC, ten of this method's conduction edges were within about 0.8 eV, as often high as low. MgO's was about 3 eV too low, and that of an oxide of Al and Ti 1.5 eV too high. So a change in the barrier for electrons between insulators was no better than predicting none.", "caveats": ["By our own rule, a cell is partly crystallised if its cations' strongest Bragg peak is over half a perfect crystal's. Glassy ones have 0.15 to 0.4 of it, and some lie between.", "The hybrid's gaps of these glasses can miss those of real films by about 2 eV either way. Silica's is 9.9 eV against a measured 8.9 (Afanas'ev and Stesmans, 2000), and MgO's barriers on GaN are 2.3 eV for holes and 0.1 for electrons, against a measured 1.2 and 2.8 (Supardan and colleagues, 2019)."], "quench_ps": 13.8, "partly_crystallised": false, "strongest_bragg_peak_of_the_cations": 0.316, "barriers_ev": {"electrons": -0.151, "holes": 3.54}, "r2scan_gap_at_one_k_point_ev": 1.248, "largest_force_left_ev_angstrom": 0.089, "structure_from_learned_potential": {"lattice_angstrom": [[9.228, 5.328, 0.0], [-9.228, 5.328, 0.0], [0.0, 0.0, 46.715]], "sites_fractional": [["Si", 0.9974, 0.5032, 0.5866], ["Si", 0.1718, 0.8369, 0.5877], ["Si", 0.9997, 0.0044, 0.5871], ["Si", 0.1707, 0.3431, 0.5865], ["Si", 0.3327, 0.6705, 0.5841], ["Si", 0.3387, 0.1687, 0.5856], ["Si", 0.4976, 0.4952, 0.5866], ["Si", 0.6579, 0.8303, 0.5872], ["Si", 0.5002, 0.0049, 0.5858], ["Si", 0.6701, 0.3396, 0.5866], ["Si", 0.8347, 0.6655, 0.5878], ["Si", 0.834, 0.1691, 0.5854], ["C", 0.1646, 0.6688, 0.5728], ["C", 0.3332, 0.0015, 0.5723], ["C", 0.1692, 0.1717, 0.5744], ["C", 0.3367, 0.504, 0.5723], ["C", 0.4989, 0.8376, 0.5722], ["C", 0.5022, 0.3345, 0.5723], ["C", 0.6655, 0.6656, 0.5747], ["C", 0.8304, 0.9985, 0.5735], ["C", 0.668, 0.1708, 0.5733], ["C", 0.8337, 0.5022, 0.572], ["C", 0.0023, 0.837, 0.5751], ["C", 0.0015, 0.3369, 0.5732], ["Si", 0.1657, 0.6671, 0.5327], ["Si", 0.3329, 0.9998, 0.5325], ["Si", 0.167, 0.1675, 0.5332], ["Si", 0.334, 0.5004, 0.5323], ["Si", 0.5001, 0.8343, 0.5323], ["Si", 0.5007, 0.3338, 0.5324], ["Si", 0.6664, 0.6662, 0.5335], ["Si", 0.8325, 0.9992, 0.533], ["Si", 0.6669, 0.1676, 0.5328], ["Si", 0.8333, 0.5003, 0.5325], ["Si", 0.0005, 0.8338, 0.5336], ["Si", 0.0004, 0.3342, 0.5328], ["C", 0.1667, 0.5, 0.5194], ["C", 0.3333, 0.8333, 0.5194], ["C", 0.1667, 1.0, 0.5194], ["C", 0.3333, 0.3333, 0.5194], ["C", 0.5, 0.6667, 0.5194], ["C", 0.5, 0.1667, 0.5194], ["C", 0.6667, 0.5, 0.5194], ["C", 0.8333, 0.8333, 0.5194], ["C", 0.6667, 1.0, 0.5194], ["C", 0.8333, 0.3333, 0.5194], ["C", 0.0, 0.6667, 0.5194], ["C", 0.0, 0.1667, 0.5194], ["Si", 0.1667, 0.5, 0.4788], ["Si", 0.3333, 0.8333, 0.4788], ["Si", 0.1667, 1.0, 0.4788], ["Si", 0.3333, 0.3333, 0.4788], ["Si", 0.5, 0.6667, 0.4788], ["Si", 0.5, 0.1667, 0.4788], ["Si", 0.6667, 0.5, 0.4788], ["Si", 0.8333, 0.8333, 0.4788], ["Si", 0.6667, 1.0, 0.4788], ["Si", 0.8333, 0.3333, 0.4788], ["Si", 0.0, 0.6667, 0.4788], ["Si", 0.0, 0.1667, 0.4788], ["C", 0.1667, 0.6667, 0.4653], ["C", 0.3333, 0.0, 0.4653], ["C", 0.1667, 0.1667, 0.4653], ["C", 0.3333, 0.5, 0.4653], ["C", 0.5, 0.8333, 0.4653], ["C", 0.5, 0.3333, 0.4653], ["C", 0.6667, 0.6667, 0.4653], ["C", 0.8333, 0.0, 0.4653], ["C", 0.6667, 0.1667, 0.4653], ["C", 0.8333, 0.5, 0.4653], ["C", 0.0, 0.8333, 0.4653], ["C", 0.0, 0.3333, 0.4653], ["Si", 0.1667, 0.6667, 0.4249], ["Si", 0.3333, 0.0, 0.4249], ["Si", 0.1667, 0.1667, 0.4249], ["Si", 0.3333, 0.5, 0.4249], ["Si", 0.5, 0.8333, 0.4249], ["Si", 0.5, 0.3333, 0.4249], ["Si", 0.6667, 0.6667, 0.4249], ["Si", 0.8333, 0.0, 0.4249], ["Si", 0.6667, 0.1667, 0.4249], ["Si", 0.8333, 0.5, 0.4249], ["Si", 0.0, 0.8333, 0.4249], ["Si", 0.0, 0.3333, 0.4249], ["C", 1.0, 0.5, 0.4116], ["C", 0.1667, 0.8333, 0.4116], ["C", 0.0, 0.0, 0.4116], ["C", 0.1667, 0.3333, 0.4116], ["C", 0.3333, 0.6667, 0.4116], ["C", 0.3333, 0.1667, 0.4116], ["C", 0.5, 0.5, 0.4116], ["C", 0.6667, 0.8333, 0.4116], ["C", 0.5, 1.0, 0.4116], ["C", 0.6667, 0.3333, 0.4116], ["C", 0.8333, 0.6667, 0.4116], ["C", 0.8333, 0.1667, 0.4116], ["Si", 1.0, 0.5, 0.371], ["Si", 0.1667, 0.8333, 0.371], ["Si", 0.0, 0.0, 0.371], ["Si", 0.1667, 0.3333, 0.371], ["Si", 0.3333, 0.6667, 0.371], ["Si", 0.3333, 0.1667, 0.371], ["Si", 0.5, 0.5, 0.371], ["Si", 0.6667, 0.8333, 0.371], ["Si", 0.5, 1.0, 0.371], ["Si", 0.6667, 0.3333, 0.371], ["Si", 0.8333, 0.6667, 0.371], ["Si", 0.8333, 0.1667, 0.371], ["C", 0.1667, 0.6667, 0.3575], ["C", 0.3333, 0.0, 0.3575], ["C", 0.1667, 0.1667, 0.3575], ["C", 0.3333, 0.5, 0.3575], ["C", 0.5, 0.8333, 0.3575], ["C", 0.5, 0.3333, 0.3575], ["C", 0.6667, 0.6667, 0.3575], ["C", 0.8333, 0.0, 0.3575], ["C", 0.6667, 0.1667, 0.3575], ["C", 0.8333, 0.5, 0.3575], ["C", 0.0, 0.8333, 0.3575], ["C", 0.0, 0.3333, 0.3575], ["H", 0.1667, 0.6667, 0.3346], ["H", 0.3333, 0.0, 0.3346], ["H", 0.1667, 0.1667, 0.3346], ["H", 0.3333, 0.5, 0.3346], ["H", 0.5, 0.8333, 0.3346], ["H", 0.5, 0.3333, 0.3346], ["H", 0.6667, 0.6667, 0.3346], ["H", 0.8333, 0.0, 0.3346], ["H", 0.6667, 0.1667, 0.3346], ["H", 0.8333, 0.5, 0.3346], ["H", 0.0, 0.8333, 0.3346], ["H", 0.0, 0.3333, 0.3346], ["Si", 0.0037, 0.5071, 0.001], ["Si", 0.1718, 0.8393, 0.9989], ["Si", 0.9997, 0.0038, 0.9992], ["Si", 0.1663, 0.3355, 0.001], ["Si", 0.3424, 0.6668, 0.997], ["Si", 0.3343, 0.1705, 0.0009], ["Si", 0.4996, 0.5028, 0.0014], ["Si", 0.6739, 0.8372, 0.9985], ["Si", 0.5012, 0.0045, 0.9993], ["Si", 0.6647, 0.3407, 0.0007], ["Si", 0.834, 0.6681, 0.0006], ["Si", 0.8351, 0.182, 0.9976], ["C", 0.1747, 0.6728, 0.0118], ["C", 0.3354, 0.0034, 0.0141], ["C", 0.166, 0.1677, 0.0135], ["C", 0.3332, 0.5016, 0.014], ["C", 0.5051, 0.8371, 0.0115], ["C", 0.4988, 0.3366, 0.0146], ["C", 0.6686, 0.6706, 0.014], ["C", 0.8348, 0.0093, 0.0117], ["C", 0.6666, 0.1722, 0.0126], ["C", 0.8345, 0.5033, 0.0144], ["C", 0.0021, 0.8365, 0.0125], ["C", 0.0009, 0.3384, 0.0139], ["Si", 0.169, 0.6681, 0.053], ["Si", 0.3336, 0.0002, 0.0539], ["Si", 0.1663, 0.1664, 0.0538], ["Si", 0.3331, 0.5006, 0.0539], ["Si", 0.5008, 0.8337, 0.0528], ["Si", 0.4997, 0.3337, 0.0543], ["Si", 0.667, 0.6677, 0.054], ["Si", 0.8333, 0.0021, 0.053], ["Si", 0.6668, 0.1674, 0.0534], ["Si", 0.8334, 0.5005, 0.0542], ["Si", 0.0006, 0.8339, 0.0534], ["Si", 0.9996, 0.3337, 0.0539], ["C", 0.1667, 0.5, 0.0673], ["C", 0.3333, 0.8333, 0.0673], ["C", 0.1667, 1.0, 0.0673], ["C", 0.3333, 0.3333, 0.0673], ["C", 0.5, 0.6667, 0.0673], ["C", 0.5, 0.1667, 0.0673], ["C", 0.6667, 0.5, 0.0673], ["C", 0.8333, 0.8333, 0.0673], ["C", 0.6667, 1.0, 0.0673], ["C", 0.8333, 0.3333, 0.0673], ["C", 0.0, 0.6667, 0.0673], ["C", 0.0, 0.1667, 0.0673], ["Si", 0.1667, 0.5, 0.1078], ["Si", 0.3333, 0.8333, 0.1078], ["Si", 0.1667, 1.0, 0.1078], ["Si", 0.3333, 0.3333, 0.1078], ["Si", 0.5, 0.6667, 0.1078], ["Si", 0.5, 0.1667, 0.1078], ["Si", 0.6667, 0.5, 0.1078], ["Si", 0.8333, 0.8333, 0.1078], ["Si", 0.6667, 1.0, 0.1078], ["Si", 0.8333, 0.3333, 0.1078], ["Si", 0.0, 0.6667, 0.1078], ["Si", 0.0, 0.1667, 0.1078], ["C", 0.1667, 0.6667, 0.1213], ["C", 0.3333, 0.0, 0.1213], ["C", 0.1667, 0.1667, 0.1213], ["C", 0.3333, 0.5, 0.1213], ["C", 0.5, 0.8333, 0.1213], ["C", 0.5, 0.3333, 0.1213], ["C", 0.6667, 0.6667, 0.1213], ["C", 0.8333, 0.0, 0.1213], ["C", 0.6667, 0.1667, 0.1213], ["C", 0.8333, 0.5, 0.1213], ["C", 0.0, 0.8333, 0.1213], ["C", 0.0, 0.3333, 0.1213], ["Si", 0.1667, 0.6667, 0.1617], ["Si", 0.3333, 0.0, 0.1617], ["Si", 0.1667, 0.1667, 0.1617], ["Si", 0.3333, 0.5, 0.1617], ["Si", 0.5, 0.8333, 0.1617], ["Si", 0.5, 0.3333, 0.1617], ["Si", 0.6667, 0.6667, 0.1617], ["Si", 0.8333, 0.0, 0.1617], ["Si", 0.6667, 0.1667, 0.1617], ["Si", 0.8333, 0.5, 0.1617], ["Si", 0.0, 0.8333, 0.1617], ["Si", 0.0, 0.3333, 0.1617], ["C", 1.0, 0.5, 0.1751], ["C", 0.1667, 0.8333, 0.1751], ["C", 0.0, 0.0, 0.1751], ["C", 0.1667, 0.3333, 0.1751], ["C", 0.3333, 0.6667, 0.1751], ["C", 0.3333, 0.1667, 0.1751], ["C", 0.5, 0.5, 0.1751], ["C", 0.6667, 0.8333, 0.1751], ["C", 0.5, 1.0, 0.1751], ["C", 0.6667, 0.3333, 0.1751], ["C", 0.8333, 0.6667, 0.1751], ["C", 0.8333, 0.1667, 0.1751], ["Si", 1.0, 0.5, 0.2156], ["Si", 0.1667, 0.8333, 0.2156], ["Si", 0.0, 0.0, 0.2156], ["Si", 0.1667, 0.3333, 0.2156], ["Si", 0.3333, 0.6667, 0.2156], ["Si", 0.3333, 0.1667, 0.2156], ["Si", 0.5, 0.5, 0.2156], ["Si", 0.6667, 0.8333, 0.2156], ["Si", 0.5, 1.0, 0.2156], ["Si", 0.6667, 0.3333, 0.2156], ["Si", 0.8333, 0.6667, 0.2156], ["Si", 0.8333, 0.1667, 0.2156], ["C", 0.1667, 0.6667, 0.2291], ["C", 0.3333, 0.0, 0.2291], ["C", 0.1667, 0.1667, 0.2291], ["C", 0.3333, 0.5, 0.2291], ["C", 0.5, 0.8333, 0.2291], ["C", 0.5, 0.3333, 0.2291], ["C", 0.6667, 0.6667, 0.2291], ["C", 0.8333, 0.0, 0.2291], ["C", 0.6667, 0.1667, 0.2291], ["C", 0.8333, 0.5, 0.2291], ["C", 0.0, 0.8333, 0.2291], ["C", 0.0, 0.3333, 0.2291], ["H", 0.1667, 0.6667, 0.252], ["H", 0.3333, 0.0, 0.252], ["H", 0.1667, 0.1667, 0.252], ["H", 0.3333, 0.5, 0.252], ["H", 0.5, 0.8333, 0.252], ["H", 0.5, 0.3333, 0.252], ["H", 0.6667, 0.6667, 0.252], ["H", 0.8333, 0.0, 0.252], ["H", 0.6667, 0.1667, 0.252], ["H", 0.8333, 0.5, 0.252], ["H", 0.0, 0.8333, 0.252], ["H", 0.0, 0.3333, 0.252], ["Ge", 0.4683, 0.6, 0.9377], ["Ge", 0.9357, 0.3172, 0.6881], ["O", 0.6907, 0.829, 0.9632], ["Ge", 0.6761, 0.4505, 0.6971], ["O", 0.8121, 0.1585, 0.7114], ["O", 0.6122, 0.9369, 0.8642], ["O", 0.8389, 0.6491, 0.622], ["O", 0.8079, 0.4565, 0.9218], ["O", 0.2968, 0.0095, 0.6734], ["O", 0.7384, 0.1899, 0.7673], ["O", 0.6996, 0.3382, 0.7218], ["O", 0.0483, 0.4238, 0.7161], ["O", 0.1781, 0.8213, 0.8134], ["O", 0.4499, 0.3015, 0.8201], ["O", 0.0787, 0.1673, 0.9146], ["O", 0.8276, 0.3487, 0.6661], ["Ge", 0.6403, 0.8364, 0.8908], ["O", 0.6468, 0.5549, 0.7238], ["O", 0.9999, 0.9553, 0.6835], ["O", 0.1881, 0.3148, 0.8667], ["Ge", 0.2891, 0.3123, 0.7323], ["O", 0.2132, 0.384, 0.7559], ["O", 0.8681, 0.7541, 0.8027], ["O", 0.4911, 0.738, 0.9118], ["Ge", 0.707, 0.5144, 0.9434], ["O", 0.7134, 0.51, 0.8416], ["O", 0.1891, 0.8601, 0.9637], ["O", 0.7883, 0.9655, 0.9124], ["O", 0.996, 0.0093, 0.8639], ["O", 0.4604, 0.5448, 0.8501], ["Ge", 0.0361, 0.8615, 0.8234], ["O", 0.8336, 0.9071, 0.7443], ["Ge", 0.8497, 0.8945, 0.9405], ["O", 0.6302, 0.817, 0.6214], ["O", 0.1371, 0.0361, 0.8112], ["Ge", 0.6766, 0.1722, 0.7325], ["O", 0.8961, 0.2122, 0.8673], ["O", 0.3389, 0.4498, 0.7067], ["O", 0.9913, 0.0006, 0.9641], ["O", 0.6139, 0.8291, 0.7002], ["O", 0.5131, 0.5805, 0.7763], ["Ge", 0.1856, 0.082, 0.6824], ["O", 0.308, 0.7048, 0.719], ["O", 0.8286, 0.6647, 0.9656], ["O", 0.0249, 0.3864, 0.9181], ["O", 0.1565, 0.325, 0.9668], ["Zr", 0.8493, 0.9788, 0.7047], ["O", 0.4908, 0.0122, 0.9641], ["Ge", 0.1541, 0.3408, 0.9302], ["O", 0.513, 0.0214, 0.7217], ["Zr", 0.3495, 0.0892, 0.8166], ["O", 0.2112, 0.5957, 0.8458], ["O", 0.4345, 0.8613, 0.6661], ["O", 0.4571, 0.619, 0.6625], ["O", 0.3669, 0.655, 0.9629], ["Ge", 0.5259, 0.4212, 0.8493], ["O", 0.3347, 0.1654, 0.9658], ["O", 0.8373, 0.1704, 0.6204], ["Ge", 0.5674, 0.811, 0.6578], ["Ge", 0.4875, 0.8441, 0.7229], ["Ge", 0.2713, 0.4685, 0.8465], ["O", 0.0031, 0.5167, 0.9665], ["O", 0.2611, 0.6408, 0.7857], ["Zr", 0.7024, 0.821, 0.7768], ["O", 0.3266, 0.4555, 0.9183], ["O", 0.1815, 0.3693, 0.6215], ["O", 0.2426, 0.3964, 0.8116], ["O", 0.7166, 0.4799, 0.7789], ["O", 0.9633, 0.5387, 0.8092], ["O", 0.4985, 0.0135, 0.6206], ["O", 0.8066, 0.5725, 0.6738], ["O", 0.5281, 0.3329, 0.6754], ["O", 0.5474, 0.8301, 0.7567], ["Ge", 0.9052, 0.0874, 0.6421], ["O", 0.9986, 0.0208, 0.6226], ["Ge", 0.2937, 0.5303, 0.6419], ["O", 0.4831, 0.3267, 0.8817], ["O", 0.9849, 0.505, 0.6215], ["Ge", 0.3124, 0.5085, 0.7827], ["Ge", 0.9069, 0.8359, 0.8805], ["O", 0.3421, 0.0444, 0.9135], ["Ge", 0.8128, 0.5633, 0.8104], ["O", 0.5034, 0.5004, 0.9668], ["Ge", 0.4244, 0.3119, 0.6451], ["Ge", 0.34, 0.0182, 0.9499], ["Ge", 0.3503, 0.937, 0.645], ["Ge", 0.6464, 0.088, 0.798], ["O", 0.3744, 0.0514, 0.8559], ["O", 0.6352, 0.1821, 0.8902], ["O", 0.3646, 0.1671, 0.6204], ["Ge", 0.1531, 0.6451, 0.8147], ["O", 0.254, 0.2434, 0.6623], ["O", 0.1699, 0.5134, 0.6685], ["O", 0.6745, 0.3583, 0.6216], ["O", 0.3275, 0.6724, 0.6188], ["O", 0.1944, 0.8463, 0.6228], ["O", 0.6609, 0.3575, 0.966], ["Ge", 0.0256, 0.1709, 0.8794], ["Ge", 0.8956, 0.3812, 0.9418], ["O", 0.9866, 0.7678, 0.8562], ["O", 0.4658, 0.0322, 0.7915], ["Ge", 0.5821, 0.4743, 0.7576], ["O", 0.8357, 0.2154, 0.9627], ["O", 0.9341, 0.8241, 0.917], ["Ge", 0.4588, 0.1525, 0.8865], ["O", 0.4688, 0.4629, 0.6219], ["O", 0.7604, 0.955, 0.6627], ["O", 0.7244, 0.7576, 0.8709], ["O", 0.9891, 0.1944, 0.6732], ["O", 0.4299, 0.3055, 0.751], ["Ge", 0.71, 0.1263, 0.8633], ["O", 0.6287, 0.5921, 0.9219], ["Ge", 0.8338, 0.4943, 0.6413], ["O", 0.1834, 0.1394, 0.7187], ["O", 0.6877, 0.1892, 0.8296], ["O", 0.7136, 0.9672, 0.8025], ["Ge", 0.2303, 0.5317, 0.7045]]}, "structure_after_r2scan": {"lattice_angstrom": [[9.228, 5.328, 0.0], [-9.228, 5.328, 0.0], [0.0, 0.0, 46.715]], "sites_fractional": [["Si", 0.9964, 0.4994, 0.5868], ["Si", 0.1708, 0.8334, 0.5876], ["Si", 0.9988, 0.0009, 0.5868], ["Si", 0.1686, 0.3376, 0.5861], ["Si", 0.331, 0.6663, 0.5844], ["Si", 0.3369, 0.165, 0.5854], ["Si", 0.4961, 0.4925, 0.5865], ["Si", 0.6569, 0.8262, 0.5873], ["Si", 0.4992, 0.0014, 0.5858], ["Si", 0.668, 0.3362, 0.5866], ["Si", 0.8338, 0.6628, 0.588], ["Si", 0.8326, 0.166, 0.5854], ["C", 0.1636, 0.6652, 0.573], ["C", 0.3323, 0.9984, 0.5723], ["C", 0.1679, 0.1678, 0.5741], ["C", 0.3351, 0.5006, 0.5724], ["C", 0.4977, 0.834, 0.5726], ["C", 0.5008, 0.3319, 0.5725], ["C", 0.665, 0.6628, 0.5748], ["C", 0.829, 0.9955, 0.5737], ["C", 0.6668, 0.1682, 0.5735], ["C", 0.8326, 0.4993, 0.5724], ["C", 0.0011, 0.8337, 0.5752], ["C", 0.0, 0.3336, 0.5732], ["Si", 0.1655, 0.6665, 0.5327], ["Si", 0.3328, 0.9992, 0.5324], ["Si", 0.1669, 0.1668, 0.533], ["Si", 0.3339, 0.5, 0.5323], ["Si", 0.4998, 0.8337, 0.5325], ["Si", 0.5006, 0.3335, 0.5324], ["Si", 0.6663, 0.6655, 0.5334], ["Si", 0.8321, 0.9985, 0.533], ["Si", 0.6667, 0.1673, 0.5328], ["Si", 0.8331, 0.4997, 0.5326], ["Si", 0.0003, 0.8332, 0.5335], ["Si", 0.0001, 0.3337, 0.5327], ["C", 0.1667, 0.5, 0.5194], ["C", 0.3333, 0.8333, 0.5194], ["C", 0.1667, 1.0, 0.5194], ["C", 0.3333, 0.3333, 0.5194], ["C", 0.5, 0.6667, 0.5194], ["C", 0.5, 0.1667, 0.5194], ["C", 0.6667, 0.5, 0.5194], ["C", 0.8333, 0.8333, 0.5194], ["C", 0.6667, 1.0, 0.5194], ["C", 0.8333, 0.3333, 0.5194], ["C", 0.0, 0.6667, 0.5194], ["C", 0.0, 0.1667, 0.5194], ["Si", 0.1667, 0.5, 0.4788], ["Si", 0.3333, 0.8333, 0.4788], ["Si", 0.1667, 1.0, 0.4788], ["Si", 0.3333, 0.3333, 0.4788], ["Si", 0.5, 0.6667, 0.4788], ["Si", 0.5, 0.1667, 0.4788], ["Si", 0.6667, 0.5, 0.4788], ["Si", 0.8333, 0.8333, 0.4788], ["Si", 0.6667, 1.0, 0.4788], ["Si", 0.8333, 0.3333, 0.4788], ["Si", 0.0, 0.6667, 0.4788], ["Si", 0.0, 0.1667, 0.4788], ["C", 0.1667, 0.6667, 0.4653], ["C", 0.3333, 0.0, 0.4653], ["C", 0.1667, 0.1667, 0.4653], ["C", 0.3333, 0.5, 0.4653], ["C", 0.5, 0.8333, 0.4653], ["C", 0.5, 0.3333, 0.4653], ["C", 0.6667, 0.6667, 0.4653], ["C", 0.8333, 0.0, 0.4653], ["C", 0.6667, 0.1667, 0.4653], ["C", 0.8333, 0.5, 0.4653], ["C", 0.0, 0.8333, 0.4653], ["C", 0.0, 0.3333, 0.4653], ["Si", 0.1667, 0.6667, 0.4249], ["Si", 0.3333, 0.0, 0.4249], ["Si", 0.1667, 0.1667, 0.4249], ["Si", 0.3333, 0.5, 0.4249], ["Si", 0.5, 0.8333, 0.4249], ["Si", 0.5, 0.3333, 0.4249], ["Si", 0.6667, 0.6667, 0.4249], ["Si", 0.8333, 0.0, 0.4249], ["Si", 0.6667, 0.1667, 0.4249], ["Si", 0.8333, 0.5, 0.4249], ["Si", 0.0, 0.8333, 0.4249], ["Si", 0.0, 0.3333, 0.4249], ["C", 1.0, 0.5, 0.4116], ["C", 0.1667, 0.8333, 0.4116], ["C", 0.0, 0.0, 0.4116], ["C", 0.1667, 0.3333, 0.4116], ["C", 0.3333, 0.6667, 0.4116], ["C", 0.3333, 0.1667, 0.4116], ["C", 0.5, 0.5, 0.4116], ["C", 0.6667, 0.8333, 0.4116], ["C", 0.5, 1.0, 0.4116], ["C", 0.6667, 0.3333, 0.4116], ["C", 0.8333, 0.6667, 0.4116], ["C", 0.8333, 0.1667, 0.4116], ["Si", 1.0, 0.5, 0.371], ["Si", 0.1667, 0.8333, 0.371], ["Si", 0.0, 0.0, 0.371], ["Si", 0.1667, 0.3333, 0.371], ["Si", 0.3333, 0.6667, 0.371], ["Si", 0.3333, 0.1667, 0.371], ["Si", 0.5, 0.5, 0.371], ["Si", 0.6667, 0.8333, 0.371], ["Si", 0.5, 1.0, 0.371], ["Si", 0.6667, 0.3333, 0.371], ["Si", 0.8333, 0.6667, 0.371], ["Si", 0.8333, 0.1667, 0.371], ["C", 0.1667, 0.6667, 0.3575], ["C", 0.3333, 0.0, 0.3575], ["C", 0.1667, 0.1667, 0.3575], ["C", 0.3333, 0.5, 0.3575], ["C", 0.5, 0.8333, 0.3575], ["C", 0.5, 0.3333, 0.3575], ["C", 0.6667, 0.6667, 0.3575], ["C", 0.8333, 0.0, 0.3575], ["C", 0.6667, 0.1667, 0.3575], ["C", 0.8333, 0.5, 0.3575], ["C", 0.0, 0.8333, 0.3575], ["C", 0.0, 0.3333, 0.3575], ["H", 0.1667, 0.6667, 0.3346], ["H", 0.3333, 0.0, 0.3346], ["H", 0.1667, 0.1667, 0.3346], ["H", 0.3333, 0.5, 0.3346], ["H", 0.5, 0.8333, 0.3346], ["H", 0.5, 0.3333, 0.3346], ["H", 0.6667, 0.6667, 0.3346], ["H", 0.8333, 0.0, 0.3346], ["H", 0.6667, 0.1667, 0.3346], ["H", 0.8333, 0.5, 0.3346], ["H", 0.0, 0.8333, 0.3346], ["H", 0.0, 0.3333, 0.3346], ["Si", 0.0025, 0.5036, 0.0011], ["Si", 0.1697, 0.8353, 0.9996], ["Si", 0.998, 0.9985, 0.9992], ["Si", 0.1648, 0.3323, 0.0014], ["Si", 0.34, 0.6636, 0.9975], ["Si", 0.333, 0.1673, 0.001], ["Si", 0.4976, 0.4992, 0.0019], ["Si", 0.6713, 0.8331, 0.9987], ["Si", 0.5004, 0.0014, 0.9998], ["Si", 0.6634, 0.3374, 0.0012], ["Si", 0.8325, 0.666, 0.0014], ["Si", 0.8341, 0.1777, 0.998], ["C", 0.1727, 0.6694, 0.012], ["C", 0.3342, 0.0007, 0.0142], ["C", 0.1647, 0.1644, 0.0133], ["C", 0.3316, 0.4987, 0.0142], ["C", 0.5034, 0.8342, 0.0116], ["C", 0.4975, 0.3334, 0.0146], ["C", 0.667, 0.6672, 0.0142], ["C", 0.8338, 0.0058, 0.0116], ["C", 0.6658, 0.1695, 0.0127], ["C", 0.8337, 0.5011, 0.0142], ["C", 0.0006, 0.833, 0.013], ["C", 0.9999, 0.3358, 0.014], ["Si", 0.1686, 0.6673, 0.0532], ["Si", 0.3334, 0.9999, 0.054], ["Si", 0.166, 0.1657, 0.0538], ["Si", 0.3327, 0.5, 0.0541], ["Si", 0.5006, 0.8331, 0.053], ["Si", 0.4992, 0.3329, 0.0544], ["Si", 0.6666, 0.6669, 0.0541], ["Si", 0.8332, 0.0016, 0.0529], ["Si", 0.6666, 0.1669, 0.0535], ["Si", 0.8332, 0.5002, 0.0542], ["Si", 0.0003, 0.8333, 0.0537], ["Si", 0.9995, 0.3333, 0.0539], ["C", 0.1667, 0.5, 0.0673], ["C", 0.3333, 0.8333, 0.0673], ["C", 0.1667, 1.0, 0.0673], ["C", 0.3333, 0.3333, 0.0673], ["C", 0.5, 0.6667, 0.0673], ["C", 0.5, 0.1667, 0.0673], ["C", 0.6667, 0.5, 0.0673], ["C", 0.8333, 0.8333, 0.0673], ["C", 0.6667, 1.0, 0.0673], ["C", 0.8333, 0.3333, 0.0673], ["C", 0.0, 0.6667, 0.0673], ["C", 0.0, 0.1667, 0.0673], ["Si", 0.1667, 0.5, 0.1078], ["Si", 0.3333, 0.8333, 0.1078], ["Si", 0.1667, 1.0, 0.1078], ["Si", 0.3333, 0.3333, 0.1078], ["Si", 0.5, 0.6667, 0.1078], ["Si", 0.5, 0.1667, 0.1078], ["Si", 0.6667, 0.5, 0.1078], ["Si", 0.8333, 0.8333, 0.1078], ["Si", 0.6667, 1.0, 0.1078], ["Si", 0.8333, 0.3333, 0.1078], ["Si", 0.0, 0.6667, 0.1078], ["Si", 0.0, 0.1667, 0.1078], ["C", 0.1667, 0.6667, 0.1213], ["C", 0.3333, 0.0, 0.1213], ["C", 0.1667, 0.1667, 0.1213], ["C", 0.3333, 0.5, 0.1213], ["C", 0.5, 0.8333, 0.1213], ["C", 0.5, 0.3333, 0.1213], ["C", 0.6667, 0.6667, 0.1213], ["C", 0.8333, 0.0, 0.1213], ["C", 0.6667, 0.1667, 0.1213], ["C", 0.8333, 0.5, 0.1213], ["C", 0.0, 0.8333, 0.1213], ["C", 0.0, 0.3333, 0.1213], ["Si", 0.1667, 0.6667, 0.1617], ["Si", 0.3333, 0.0, 0.1617], ["Si", 0.1667, 0.1667, 0.1617], ["Si", 0.3333, 0.5, 0.1617], ["Si", 0.5, 0.8333, 0.1617], ["Si", 0.5, 0.3333, 0.1617], ["Si", 0.6667, 0.6667, 0.1617], ["Si", 0.8333, 0.0, 0.1617], ["Si", 0.6667, 0.1667, 0.1617], ["Si", 0.8333, 0.5, 0.1617], ["Si", 0.0, 0.8333, 0.1617], ["Si", 0.0, 0.3333, 0.1617], ["C", 1.0, 0.5, 0.1751], ["C", 0.1667, 0.8333, 0.1751], ["C", 0.0, 0.0, 0.1751], ["C", 0.1667, 0.3333, 0.1751], ["C", 0.3333, 0.6667, 0.1751], ["C", 0.3333, 0.1667, 0.1751], ["C", 0.5, 0.5, 0.1751], ["C", 0.6667, 0.8333, 0.1751], ["C", 0.5, 1.0, 0.1751], ["C", 0.6667, 0.3333, 0.1751], ["C", 0.8333, 0.6667, 0.1751], ["C", 0.8333, 0.1667, 0.1751], ["Si", 1.0, 0.5, 0.2156], ["Si", 0.1667, 0.8333, 0.2156], ["Si", 0.0, 0.0, 0.2156], ["Si", 0.1667, 0.3333, 0.2156], ["Si", 0.3333, 0.6667, 0.2156], ["Si", 0.3333, 0.1667, 0.2156], ["Si", 0.5, 0.5, 0.2156], ["Si", 0.6667, 0.8333, 0.2156], ["Si", 0.5, 1.0, 0.2156], ["Si", 0.6667, 0.3333, 0.2156], ["Si", 0.8333, 0.6667, 0.2156], ["Si", 0.8333, 0.1667, 0.2156], ["C", 0.1667, 0.6667, 0.2291], ["C", 0.3333, 0.0, 0.2291], ["C", 0.1667, 0.1667, 0.2291], ["C", 0.3333, 0.5, 0.2291], ["C", 0.5, 0.8333, 0.2291], ["C", 0.5, 0.3333, 0.2291], ["C", 0.6667, 0.6667, 0.2291], ["C", 0.8333, 0.0, 0.2291], ["C", 0.6667, 0.1667, 0.2291], ["C", 0.8333, 0.5, 0.2291], ["C", 0.0, 0.8333, 0.2291], ["C", 0.0, 0.3333, 0.2291], ["H", 0.1667, 0.6667, 0.252], ["H", 0.3333, 0.0, 0.252], ["H", 0.1667, 0.1667, 0.252], ["H", 0.3333, 0.5, 0.252], ["H", 0.5, 0.8333, 0.252], ["H", 0.5, 0.3333, 0.252], ["H", 0.6667, 0.6667, 0.252], ["H", 0.8333, 0.0, 0.252], ["H", 0.6667, 0.1667, 0.252], ["H", 0.8333, 0.5, 0.252], ["H", 0.0, 0.8333, 0.252], ["H", 0.0, 0.3333, 0.252], ["Ge", 0.4623, 0.5911, 0.939], ["Ge", 0.9394, 0.3067, 0.6876], ["O", 0.6857, 0.8177, 0.9637], ["Ge", 0.6811, 0.4328, 0.6973], ["O", 0.8175, 0.1459, 0.7115], ["O", 0.619, 0.9085, 0.8645], ["O", 0.838, 0.6449, 0.6224], ["O", 0.8076, 0.4449, 0.9218], ["O", 0.2965, 0.9984, 0.6728], ["O", 0.7377, 0.1626, 0.7678], ["O", 0.6957, 0.3163, 0.7226], ["O", 0.0518, 0.4091, 0.7161], ["O", 0.1703, 0.7762, 0.8131], ["O", 0.4438, 0.2612, 0.82], ["O", 0.0794, 0.1514, 0.9171], ["O", 0.8281, 0.3428, 0.6675], ["Ge", 0.6447, 0.8072, 0.8915], ["O", 0.6511, 0.5325, 0.7251], ["O", 0.9966, 0.9402, 0.68], ["O", 0.1884, 0.2818, 0.8684], ["Ge", 0.281, 0.2843, 0.7312], ["O", 0.1969, 0.3292, 0.7579], ["O", 0.8642, 0.7103, 0.8013], ["O", 0.4905, 0.7236, 0.9118], ["Ge", 0.7089, 0.5053, 0.9431], ["O", 0.7076, 0.473, 0.841], ["O", 0.186, 0.8526, 0.9644], ["O", 0.7965, 0.9289, 0.9128], ["O", 0.004, 0.9817, 0.8663], ["O", 0.4565, 0.5089, 0.8496], ["Ge", 0.0296, 0.8179, 0.8227], ["O", 0.8302, 0.886, 0.7426], ["Ge", 0.8457, 0.8504, 0.9427], ["O", 0.6287, 0.8058, 0.6215], ["O", 0.1326, 0.9937, 0.8113], ["Ge", 0.6806, 0.1529, 0.7328], ["O", 0.8985, 0.1824, 0.8686], ["O", 0.3423, 0.4406, 0.71], ["O", 0.9861, 0.9803, 0.9642], ["O", 0.6163, 0.8149, 0.6994], ["O", 0.5022, 0.5366, 0.7762], ["Ge", 0.1818, 0.0687, 0.6795], ["O", 0.3056, 0.6923, 0.7174], ["O", 0.8262, 0.6651, 0.9653], ["O", 0.025, 0.3743, 0.9181], ["O", 0.1523, 0.3198, 0.9672], ["Zr", 0.8525, 0.9656, 0.7034], ["O", 0.4893, 0.0067, 0.9646], ["Ge", 0.153, 0.3283, 0.9307], ["O", 0.5162, 1.0, 0.7236], ["Zr", 0.3448, 0.0488, 0.817], ["O", 0.2051, 0.5574, 0.8458], ["O", 0.4364, 0.8538, 0.6661], ["O", 0.4528, 0.6094, 0.6635], ["O", 0.3629, 0.6499, 0.9632], ["Ge", 0.5206, 0.3847, 0.8486], ["O", 0.3334, 0.1586, 0.9657], ["O", 0.8343, 0.1658, 0.6206], ["Ge", 0.5669, 0.8009, 0.6577], ["Ge", 0.487, 0.8223, 0.7224], ["Ge", 0.2666, 0.4313, 0.8474], ["O", 0.0014, 0.5114, 0.9664], ["O", 0.2505, 0.5932, 0.7856], ["Zr", 0.6981, 0.7863, 0.7743], ["O", 0.3256, 0.4445, 0.9188], ["O", 0.1772, 0.3575, 0.6212], ["O", 0.2338, 0.3535, 0.8129], ["O", 0.7013, 0.4307, 0.7791], ["O", 0.9538, 0.494, 0.8094], ["O", 0.4981, 0.0083, 0.6208], ["O", 0.8076, 0.5634, 0.6744], ["O", 0.5306, 0.3218, 0.6756], ["O", 0.5372, 0.7874, 0.7555], ["Ge", 0.902, 0.08, 0.6413], ["O", 0.9971, 0.0149, 0.6223], ["Ge", 0.2955, 0.5166, 0.641], ["O", 0.4805, 0.2943, 0.8813], ["O", 0.9827, 0.4982, 0.6218], ["Ge", 0.3016, 0.4604, 0.7832], ["Ge", 0.908, 0.8057, 0.8815], ["O", 0.3406, 0.0245, 0.914], ["Ge", 0.8045, 0.5204, 0.8095], ["O", 0.4978, 0.4931, 0.9672], ["Ge", 0.4325, 0.3063, 0.6446], ["Ge", 0.3369, 0.0089, 0.9509], ["Ge", 0.35, 0.9248, 0.6446], ["Ge", 0.647, 0.0544, 0.798], ["O", 0.3746, 0.015, 0.8561], ["O", 0.6354, 0.1535, 0.8898], ["O", 0.3628, 0.1616, 0.6202], ["Ge", 0.144, 0.6001, 0.8145], ["O", 0.2635, 0.2409, 0.6629], ["O", 0.1694, 0.4926, 0.6682], ["O", 0.6697, 0.3542, 0.6222], ["O", 0.3243, 0.6621, 0.6194], ["O", 0.1934, 0.8392, 0.6228], ["O", 0.6595, 0.3546, 0.9663], ["Ge", 0.025, 0.1391, 0.8818], ["Ge", 0.8985, 0.3729, 0.9421], ["O", 0.9814, 0.7342, 0.8561], ["O", 0.4648, 0.9933, 0.7926], ["Ge", 0.5741, 0.4353, 0.757], ["O", 0.8335, 0.2096, 0.963], ["O", 0.9381, 0.7903, 0.9176], ["Ge", 0.458, 0.1208, 0.8865], ["O", 0.4639, 0.4581, 0.6223], ["O", 0.7577, 0.951, 0.6625], ["O", 0.7262, 0.7275, 0.8707], ["O", 0.9899, 0.1834, 0.6724], ["O", 0.4231, 0.2705, 0.7477], ["Ge", 0.7134, 0.0964, 0.8638], ["O", 0.6304, 0.5865, 0.9229], ["Ge", 0.8334, 0.4904, 0.6411], ["O", 0.1691, 0.117, 0.7161], ["O", 0.6939, 0.1566, 0.8294], ["O", 0.7113, 0.9306, 0.8006], ["Ge", 0.2326, 0.5181, 0.7038]]}, "definitions": "The barrier for holes is the channel's valence edge less the insulator's, and that for electrons is the insulator's conduction edge less the channel's. By our own rule, the glass's valence edge passes over one filled level for every 20 anions, which in oxides usually puts it 0.2 to 0.7 eV under the highest, and with nitrogen can put it further. Its conduction edge passes over up to as many empty levels that are spread over fewer than ten atoms.", "run_times": ["r²SCAN and HSE06 on the channel's crystal (8 atoms): 8 s on 16 vCPUs (Intel Xeon).", "melt, quench and vibrations of the glass with PET-MAD, 6 runs (114 atoms): 2,086 to 2,244 s each on 4 vCPUs (AMD EPYC).", "r²SCAN relaxation of the glass in the DFT code, 6 runs (114 atoms): 181 to 609 s each on 16 vCPUs (AMD EPYC, Intel Xeon).", "levels of the glass in the DFT code, once with HSE06 and twice with dielectric-dependent PBE0, 6 runs (114 atoms): 412 to 1,887 s each on 16 vCPUs (AMD EPYC, Intel Xeon).", "melt and quench of the insulator on the channel with PET-MAD, 10 runs (285 atoms): 617 to 4,055 s each on 16 vCPUs (AMD EPYC, Intel Xeon).", "r²SCAN relaxation of the stack in the DFT code, 10 runs (381 atoms): 232 to 608 s each on 16 vCPUs (Intel Xeon)."]}